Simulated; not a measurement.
{"formula": "C26H22N4O6", "space_group": "P-1", "property": "electric field gradients and quadrupole couplings", "method": {"name": "r²SCAN+rVV10", "program": "dft", "known_error": "In our tests on 74 crystals, 83 quadrupole couplings of various elements lay typically 10% from the measured ones, and within 25% four times in five, though small ones can be far off."}, "notes": ["The gradients are for atoms at rest. Vzz is the tensor's principal value of largest size. A coupling is the size of eQVzz/h, for the isotope's tabulated quadrupole moment Q (Stone, IAEA, INDC(NDS)-0833, 2021). A site's number counts its element's sites in the structure's order.", "Our tests had no ²H, and no ¹⁴N in a molecule. Where water or a CH₃, NH₃ or NH₄ group turns, a measured coupling is an average, and can be far smaller."], "caution": "Some of these results are doubtful; see the notes after them.", "structure": {"cell": {"a": 7.188, "b": 7.774, "c": 9.765, "alpha": 76.4, "beta": 80.74, "gamma": 85.33}, "sites": [["C", "2i", 0.0014, 0.084, 0.3561], ["C", "2i", 0.1691, 0.9448, 0.5517], ["C", "2i", 0.1715, 0.0299, 0.4087], ["C", "2i", 0.1833, 0.5185, 0.24], ["C", "2i", 0.2299, 0.2791, 0.897], ["C", "2i", 0.2377, 0.2049, 0.7803], ["C", "2i", 0.239, 0.688, 0.2306], ["C", "2i", 0.2609, 0.5425, 0.9978], ["C", "2i", 0.2671, 0.4578, 0.8764], ["C", "2i", 0.284, 0.3104, 0.6446], ["C", "2i", 0.3114, 0.7862, 0.0973], ["C", "2i", 0.3172, 0.4867, 0.6331], ["C", "2i", 0.3242, 0.7127, 0.9796], ["H", "2i", 0.0814, 0.2571, 0.1794], ["H", "2i", 0.1258, 0.4355, 0.3417], ["H", "2i", 0.1958, 0.1986, 1.0033], ["H", "2i", 0.2064, 0.0672, 0.7952], ["H", "2i", 0.2247, 0.7426, 0.3243], ["H", "2i", 0.2929, 0.2578, 0.5502], ["H", "2i", 0.3223, 0.7743, 0.6727], ["H", "2i", 0.3507, 0.5762, 0.5297], ["H", "2i", 0.358, 0.9183, 0.0871], ["H", "2i", 0.3846, 0.7843, 0.8752], ["H", "2i", 0.4428, 0.0332, 0.369], ["O", "2i", 0.0049, 0.8447, 0.7844], ["O", "2i", 0.338, 0.8907, 0.5996], ["O", "2i", 0.3356, 0.0557, 0.3159], ["N", "2i", 0.1926, 0.4476, 0.1273], ["N", "2i", 0.3099, 0.5592, 0.7449]], "relaxed_in": "r²SCAN+rVV10", "starting_structure": "a measured one from the Crystallography Open Database"}, "values": {"sites": {"C1": {"Vzz_1e21_V_per_m2": 2.37, "asymmetry": 0.81}, "C2": {"Vzz_1e21_V_per_m2": 2.82, "asymmetry": 0.66}, "C3": {"Vzz_1e21_V_per_m2": 2.64, "asymmetry": 0.85}, "C4": {"Vzz_1e21_V_per_m2": 2.89, "asymmetry": 0.67}, "C5": {"Vzz_1e21_V_per_m2": 3.15, "asymmetry": 0.17}, "C6": {"Vzz_1e21_V_per_m2": 4.08, "asymmetry": 0.04}, "C7": {"Vzz_1e21_V_per_m2": 3.12, "asymmetry": 0.06}, "C8": {"Vzz_1e21_V_per_m2": 2.41, "asymmetry": 0.68}, "C9": {"Vzz_1e21_V_per_m2": 2.56, "asymmetry": 0.65}, "C10": {"Vzz_1e21_V_per_m2": 3.06, "asymmetry": 0.1}, "C11": {"Vzz_1e21_V_per_m2": 3.83, "asymmetry": 0.05}, "C12": {"Vzz_1e21_V_per_m2": 2.94, "asymmetry": 0.68}, "C13": {"Vzz_1e21_V_per_m2": 3.13, "asymmetry": 0.13}, "H1": {"Vzz_1e21_V_per_m2": 2.43, "asymmetry": 0.22, "isotope": "2H", "quadrupole_coupling_size_MHz": 0.168, "highest_NQR_line_MHz": 0.135}, "H2": {"Vzz_1e21_V_per_m2": 2.78, "asymmetry": 0.08, "isotope": "2H", "quadrupole_coupling_size_MHz": 0.192, "highest_NQR_line_MHz": 0.148}, "H3": {"Vzz_1e21_V_per_m2": 2.85, "asymmetry": 0.06, "isotope": "2H", "quadrupole_coupling_size_MHz": 0.197, "highest_NQR_line_MHz": 0.151}, "H4": {"Vzz_1e21_V_per_m2": 2.77, "asymmetry": 0.04, "isotope": "2H", "quadrupole_coupling_size_MHz": 0.191, "highest_NQR_line_MHz": 0.146}, "H5": {"Vzz_1e21_V_per_m2": 2.87, "asymmetry": 0.05, "isotope": "2H", "quadrupole_coupling_size_MHz": 0.199, "highest_NQR_line_MHz": 0.152}, "H6": {"Vzz_1e21_V_per_m2": 2.87, "asymmetry": 0.06, "isotope": "2H", "quadrupole_coupling_size_MHz": 0.198, "highest_NQR_line_MHz": 0.152}, "H7": {"Vzz_1e21_V_per_m2": 2.22, "asymmetry": 0.19, "isotope": "2H", "quadrupole_coupling_size_MHz": 0.154, "highest_NQR_line_MHz": 0.122}, "H8": {"Vzz_1e21_V_per_m2": 2.79, "asymmetry": 0.07, "isotope": "2H", "quadrupole_coupling_size_MHz": 0.193, "highest_NQR_line_MHz": 0.148}, "H9": {"Vzz_1e21_V_per_m2": 2.86, "asymmetry": 0.03, "isotope": "2H", "quadrupole_coupling_size_MHz": 0.198, "highest_NQR_line_MHz": 0.15}, "H10": {"Vzz_1e21_V_per_m2": 2.89, "asymmetry": 0.06, "isotope": "2H", "quadrupole_coupling_size_MHz": 0.2, "highest_NQR_line_MHz": 0.153}, "H11": {"Vzz_1e21_V_per_m2": 3.53, "asymmetry": 0.14, "isotope": "2H", "quadrupole_coupling_size_MHz": 0.244, "highest_NQR_line_MHz": 0.191}, "O1": {"Vzz_1e21_V_per_m2": 15.7, "asymmetry": 0.92, "isotope": "17O", "quadrupole_coupling_size_MHz": 9.72, "highest_NQR_line_MHz": 2.61}, "O2": {"Vzz_1e21_V_per_m2": 15.0, "asymmetry": 0.89, "isotope": "17O", "quadrupole_coupling_size_MHz": 9.28, "highest_NQR_line_MHz": 2.5}, "O3": {"Vzz_1e21_V_per_m2": 15.4, "asymmetry": 0.83, "isotope": "17O", "quadrupole_coupling_size_MHz": 9.54, "highest_NQR_line_MHz": 2.6}, "N1": {"Vzz_1e21_V_per_m2": -8.52, "asymmetry": 0.19, "Vzz_axis": "at 58° to its shortest bond (to C)", "isotope": "14N", "quadrupole_coupling_size_MHz": 4.21, "highest_NQR_line_MHz": 3.35}, "N2": {"Vzz_1e21_V_per_m2": -8.4, "asymmetry": 0.18, "Vzz_axis": "at 59° to its shortest bond (to C)", "isotope": "14N", "quadrupole_coupling_size_MHz": 4.15, "highest_NQR_line_MHz": 3.31}}}, "ground_state": {"method": "r²SCAN+rVV10", "program": "dft", "energy_above_hull_meV_per_atom": 231, "magnetic_order": "none"}, "notes_on_the_results": {"notes": ["By Löwdin's projections, N1's p orbital along the axis of Vzz holds 1.56 electrons, and the two across it 1.17 each on average; N2's p orbital along the axis of Vzz holds 1.55 electrons, and the two across it 1.17 each on average. These counts move charge from anions to cations, so they compare only between sites with like neighbours, and to about 0.03 electron. In our tests such counts followed large changes of a gradient, but not always those of about 10%.", "Where the asymmetry is near 1, Vzz's sign and axis say little.", "The remaining notes are on the crystal's structure and ground state.", "Its volume ends 5% smaller than in the measured structure from which it began. The calculation leaves out thermal and zero-point expansion.", "In our tests on crystals of molecules, so narrow a gap in r²SCAN+rVV10 was typically 25 to 40% narrower than HSE06's, which may itself be too narrow."]}, "run_times": {"this_property": ["r²SCAN+rVV10 single point with electric field gradients (58 atoms, 90 k-points): 24 s on 16 vCPUs (Intel Xeon).", "r²SCAN+rVV10 single point (58 atoms, 90 k-points): 42 s on 16 vCPUs (Intel Xeon).", "Together these used 18 vCPU-minutes."]}}